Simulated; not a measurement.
{"formula": "C4H6O3", "space_group": "P2_1/c", "property": "Bader charges", "method": {"name": "r²SCAN+rVV10, with Bader's analysis of the density", "program": "our DFT code", "known_error": "In our tests on over 100 crystals, our DFT code's and VASP's mean charges of an element differed by 0.01 e in the median, and by about 0.3 e at most, in perchlorates, where our DFT code's match a calculation with all the electrons."}, "notes": ["Sites are numbered by element in the order of the structure's list, and are given only where an element's atoms differ by 0.05 e or more.", "A Bader charge is not an oxidation state: in a salt it's usually smaller, and in an alloy it also counts how the atoms share the space.", "Our own script averages the atoms' charges, and gives any maximum of the density on a bond between two like atoms of a non-metal or metalloid to those atoms.", "The remaining notes are on the crystal's structure and ground state.", "In a crystal of molecules, the gap in r²SCAN+rVV10 was typically 35 to 45% narrower than by G₀W₀ in our tests."], "caution": "The crystal's structure or ground state is in some doubt; see the notes after the results.", "values": {"mean_charges_e": {"C": 0.51, "H": 0.27, "O": -1.23}, "charges_of_unlike_sites_e": {"C1": 1.67, "C2": -0.07, "C3": -0.05, "C4": 0.51, "H1": 0.66, "H2": 0.09, "H3": 0.08, "H4": 0.1, "H5": 0.07, "H6": 0.63, "O1": -1.26, "O2": -1.23, "O3": -1.19}, "mean_basin_volumes_Å3": {"C": 7.9, "H": 4.5, "O": 16.3}}, "structure": {"cell": {"a": 8.916, "b": 4.585, "c": 11.504, "beta": 113.88}, "sites": [["C", "4e", 0.1727, 0.0906, 0.1573], ["C", "4e", 0.2615, 0.1599, 0.3951], ["C", "4e", 0.2947, 0.0591, 0.8454], ["C", "4e", 0.3069, 0.1601, 0.2814], ["H", "4e", 0.1143, 0.6326, 0.5053], ["H", "4e", 0.1355, 0.1064, 0.3764], ["H", "4e", 0.191, 0.5798, 0.294], ["H", "4e", 0.3545, 0.0714, 0.4815], ["H", "4e", 0.4107, 0.5487, 0.3976], ["H", "4e", 0.5172, 0.2121, 0.2753], ["O", "4e", 0.0347, 0.1981, 0.1247], ["O", "4e", 0.2124, 0.5969, 0.5884], ["O", "4e", 0.4623, 0.0555, 0.3012]], "relaxed_in": "r²SCAN+rVV10", "starting_structure": "a measured one from the Crystallography Open Database"}, "ground_state": {"method": "r²SCAN+rVV10", "program": "our DFT code", "energy_above_hull_meV_per_atom": 227, "magnetic_order": "none"}, "notes_on_the_results": {"notes": ["The remaining notes are on the crystal's structure and ground state.", "Its volume ends 7% smaller than in the measured structure from which it began. The calculation leaves out thermal and zero-point expansion.", "Another structure of this formula, a measured one (COD 1513282) in space group P2_1/c too, made of separate C₄H₆O₃ molecules whose atoms are bonded differently, lies 18 meV per atom below the crystal."]}, "run_times": {"this_property": ["Our DFT code, r²SCAN+rVV10 single point with Bader charges (52 atoms, 96 k-points): 22 s on 16 vCPUs (AMD EPYC)."]}}